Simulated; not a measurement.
{"formula": "Pd2AsTe", "space_group": "P-6m2", "property": "plasma frequency and Fermi velocity", "method": {"name": "r²SCAN", "program": "The DFT code and BoltzTraP2 26.3.1", "known_error": "In our tests on 28 metals, its plasma frequencies missed the measured ones by 13% in the median and were mostly too high, most of all in the magnets Fe and FeSn, at 1.7 and 2.6 times the measured."}, "notes": ["BoltzTraP2 interpolated the bands from 504 irreducible k-points. The sums over the Fermi surface are at 300 K, without spin–orbit coupling. The plasma frequency is Drude's, unscreened. All electrons are taken to have one mean free path λ, which isn't calculated. Correlations that make electrons heavier are left out."], "values": {"plasma_frequency_eV": 5.85, "rms_fermi_velocity_1e5_m_per_s": 7.14, "resistivity_times_mean_free_path_1e-16_ohm_m2": 11.0, "lowest_plasma_frequency_eV": 5.65, "highest_plasma_frequency_eV": 6.23, "resistivity_times_mean_free_path_along_best_axis_1e-16_ohm_m2": 9.98, "resistivity_times_mean_free_path_along_worst_axis_1e-16_ohm_m2": 11.6}, "structure": {"cell": {"a": 3.98, "c": 5.732}, "sites": [["Pd", "2g", 0, 0, 0.2351], ["As", "1c", "1/3", "2/3", 0], ["Te", "1f", "2/3", "1/3", 0.5]], "relaxed_in": "r²SCAN", "starting_structure": "a guess, made by putting other elements into another crystal's structure, and relaxing or resizing it with learned potentials"}, "ground_state": {"method": "r²SCAN", "program": "dft", "energy_above_hull_meV_per_atom": 85, "magnetic_order": "none"}, "notes_on_the_results": {"notes": ["The plasma frequency is 5.65 eV in the ab plane and 6.23 along c, with a root mean square of 5.85. On their own k-mesh, these sums have 0.50 states per eV and atom at the Fermi level.", "The resistivity times λ is 11.6 × 10⁻¹⁶ Ω m² in the ab plane and 9.98 along c, with a harmonic mean of 11.0.", "The remaining notes are on the crystal's structure and ground state.", "Another structure of this formula, one from Alexandria in space group P2_1/c, lies 38 meV per atom below the crystal."]}, "run_times": {"this_property": ["r²SCAN single point with band energies, 5 runs (4 atoms, 700 k-points): from 23 s (bands at 95 k-points) to 46 s (bands at 320 k-points) on 4 vCPUs (Intel Xeon), summing to 2.6 min.", "BoltzTraP2, band interpolation and Boltzmann transport, 3 runs (4 atoms, 5 bands): from 10 s (504 irreducible k-points) to 11 s (231 irreducible k-points) on 4 vCPUs (Intel Xeon), summing to 32 s.", "Together these used 13 vCPU-minutes."]}}